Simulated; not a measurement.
{"formula": "Sb4As3", "space_group": "R-3m", "property": "electric field gradients and quadrupole couplings", "method": {"name": "r²SCAN+rVV10", "program": "dft", "known_error": "In our tests on 74 crystals, 83 quadrupole couplings of various elements lay typically 10% from the measured ones, and within 25% four times in five, though small ones can be far off."}, "notes": ["The gradients are for atoms at rest. Vzz is the tensor's principal value of largest size. A coupling is the size of eQVzz/h, for the isotope's tabulated quadrupole moment Q (Stone, IAEA, INDC(NDS)-0833, 2021). A site's number counts its element's sites in the structure's order.", "Spin–orbit coupling is left out, which can move the gradients at and beside Sb. In our tests it moved some heavy elements' by next to nothing, and Bi's in Bi₂Se₃ by over half."], "structure": {"cell": {"a": 4.092, "c": 77.257}, "sites": [["Sb", "6c", 0, 0, 0.0316], ["Sb", "6c", 0, 0, 0.1771], ["Sb", "6c", 0, 0, 0.2549], ["Sb", "6c", 0, 0, 0.4581], ["As", "6c", 0, 0, 0.1071], ["As", "6c", 0, 0, 0.3194], ["As", "6c", 0, 0, 0.3941]], "relaxed_in": "r²SCAN+rVV10", "starting_structure": "a calculated one, made by putting other elements into a structure from the Materials Project or the Crystallography Open Database and relaxing it with the learned potential PET-OMat"}, "values": {"sites": {"Sb1": {"Vzz_1e21_V_per_m2": -9.94, "asymmetry": 0.0, "isotope": "121Sb", "quadrupole_coupling_size_MHz": 131, "highest_NQR_line_MHz": 39.2}, "Sb2": {"Vzz_1e21_V_per_m2": -2.53, "asymmetry": 0.0, "isotope": "121Sb", "quadrupole_coupling_size_MHz": 33.2, "highest_NQR_line_MHz": 9.97}, "Sb3": {"Vzz_1e21_V_per_m2": -9.86, "asymmetry": 0.0, "isotope": "121Sb", "quadrupole_coupling_size_MHz": 130, "highest_NQR_line_MHz": 38.9}, "Sb4": {"Vzz_1e21_V_per_m2": -9.0, "asymmetry": 0.0, "isotope": "121Sb", "quadrupole_coupling_size_MHz": 118, "highest_NQR_line_MHz": 35.5}, "As1": {"Vzz_1e21_V_per_m2": -4.36, "asymmetry": 0.0, "Vzz_axis": "along c", "isotope": "75As", "quadrupole_coupling_size_MHz": 32.8, "highest_NQR_line_MHz": 16.4}, "As2": {"Vzz_1e21_V_per_m2": -4.18, "asymmetry": 0.0, "Vzz_axis": "along c", "isotope": "75As", "quadrupole_coupling_size_MHz": 31.5, "highest_NQR_line_MHz": 15.7}, "As3": {"Vzz_1e21_V_per_m2": -4.37, "asymmetry": 0.0, "Vzz_axis": "along c", "isotope": "75As", "quadrupole_coupling_size_MHz": 32.9, "highest_NQR_line_MHz": 16.4}}}, "ground_state": {"method": "r²SCAN+rVV10", "program": "dft", "energy_above_hull_meV_per_atom": 18, "magnetic_order": "none"}, "notes_on_the_results": {"notes": ["By Löwdin's projections, As1's p orbital along the axis of Vzz holds 1.20 electrons, and the two across it 1.10 each on average; As2's p orbital along the axis of Vzz holds 1.19 electrons, and the two across it 1.09 each on average; As3's p orbital along the axis of Vzz holds 1.20 electrons, and the two across it 1.10 each on average. These counts move charge from anions to cations, so they compare only between sites with like neighbours, and to about 0.03 electron. In our tests an imbalance of under 0.2 electron followed the gradient poorly.", "At Sb1, Sb2, Sb3 and Sb4, a coarser mesh of k-points may change the gradient by up to a quarter, or by 0.04 × 10²¹ V/m² where it is small."]}, "run_times": {"this_property": ["r²SCAN+rVV10 single point with electric field gradients, 2 runs (14 atoms): 15 s (361 k-points) and 20 s (512 k-points) on 16 vCPUs (AMD EPYC).", "r²SCAN+rVV10 single point (14 atoms, 361 k-points): 23 s on 16 vCPUs (AMD EPYC).", "Together these used 15 vCPU-minutes."]}}